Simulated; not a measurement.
{"formula": "ZrSe", "space_group": "Pnma", "property": "relaxed structure and formation energy", "method": {"name": "r²SCAN", "program": "dft", "known_error": "On compounds other than oxides and halides in our tests, it missed measured formation enthalpies by 0.06 eV per atom and volumes by 1.6% on average. Its competing phases and elements may have used any of our builds. Put on one zero, their energies agreed within 0.13 meV per atom in nine of ten, but about one magnetic run in fifty ended in another state."}, "notes": ["A learned potential took the relaxation's first steps, and DFT finished it. No distortion of lower symmetry was looked for, except any that an order of spins or orbitals brings, so the crystal may be unstable against one.", "The hull is built from a list of measured and predicted phases of these elements, in the same method. Most of those were relaxed by a learned potential and then loosely by DFT, which in a few left the potential's cell as it was.", "In our tests the cohesive energies of 22 transition metals missed by 0.4 eV per atom on average, and a compound carries its elements' errors in proportion.", "The states at the Fermi level are averaged over about 0.1 eV.", "The formation energy is relative to ω-Zr (lower in r²SCAN than its usual form) and trigonal Se."], "values": {"formation_energy_eV_per_atom": -1.472, "energy_above_hull_meV_per_atom": 82, "cohesive_energy_eV_per_atom": 5.58, "band_gap_eV": 0.0, "states_at_fermi_level_per_eV_per_atom": 0.31, "unenhanced_sommerfeld_coefficient_mJ_per_K2_per_mol_of_atoms": 0.73, "density_g_per_cm3": 6.88, "volume_Å3_per_atom": 20.54, "magnetic_order": "none", "dimensions_of_bonding": 3, "is_polar": false, "nearest_neighbours_Å": {"Zr–Se": 2.72}, "neighbours": {"Zr": "6 Se at 2.72 to 2.87 Å and 6 Zr (2 at 3.15, 2 at 3.55 and 2 at 3.62 Å) [ZrSe₆ octahedron, angles 79 to 110°]", "Se": "6 Zr at 2.72 to 2.87 Å"}, "lowest_mixture_of_other_formulas": [{"formula": "Zr5Se6", "space_group": "P-3m1", "share_of_atoms": 0.786, "formation_energy_eV_per_atom": -1.51, "structure_is_by_analogy": true}, {"formula": "Zr2Se", "space_group": "Pnnm", "share_of_atoms": 0.214, "formation_energy_eV_per_atom": -1.058, "structure_is_from": "the Materials Project"}], "energy_above_that_mixture_meV_per_atom": -59}, "structure": {"cell": {"a": 7.129, "b": 3.555, "c": 6.483}, "sites": [["Zr", "4c", 0.0063, 0.25, 0.2005], ["Se", "4c", 0.2187, 0.25, 0.5763]], "relaxed_in": "r²SCAN", "before_relaxation": {"source": "a guess, made by putting other elements into a known structure and scaling its cell", "space_group": "Pnma", "cell": {"a": 6.741, "b": 3.645, "c": 6.491}, "sites": [["Zr", "4c", 0.01, 0.25, 0.19], ["Se", "4c", 0.22, 0.25, 0.58]]}}, "notes_on_the_results": {"notes": ["Through its 6 Se, Zr shares faces with 2 Zr, edges with 6 Zr, and corners with 12 Zr (Zr–Se–Zr 128 to 141°).", "The crystal lies 82 meV per atom above another structure of this formula, one from the Materials Project in space group P-6m2. That structure has a formation energy of −1.554 eV per atom and 20.1 Å³ per atom, and is listed with 2 atoms in its primitive cell. On its own mesh of k-points, that structure's gap is zero in r²SCAN.", "No lower state came from starting with parallel spins. The first, coarse run had moments, which died in the relaxation."]}, "run_times": {"relaxation_and_ground_state": ["The learned potential PET-MAD, first guess at the structure, which DFT may not use (8 atoms): 14 s on 4 vCPUs (AMD EPYC).", "r²SCAN single point, 5 runs (8 atoms): from 11 s (192 k-points, light settings) to 20 s (500 k-points) on 4 vCPUs (AMD EPYC), summing to 79 s.", "r²SCAN relaxation, 3 runs (8 atoms): from 14 s (500 k-points, 4 steps) to 18 s (224 k-points, spin-polarised, 6 steps) on 16 vCPUs (AMD EPYC), summing to 48 s.", "r²SCAN single point with band energies (8 atoms, 270 k-points, bands at 254 k-points): 8 s on 16 vCPUs (AMD EPYC).", "Together these used 21 vCPU-minutes."]}}